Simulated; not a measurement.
{"formula": "Ti3SiC2", "space_group": "P6_3/mmc", "property": "sound speeds, the Debye temperature, and rough estimates of the thermal conductivity", "method": {"name": "Christoffel's equation for sound, starting from the crystal as relaxed in revPBE", "program": "dft", "run_in": "revPBE", "by_quantity": ["Debye temperature, longitudinal speed of sound, transverse speed of sound: revPBE, from the elastic constants"], "in_general": "The elastic constants, from strained cells in the ground state's own method, give the speeds and the Debye temperature. Cahill's model gives the conductivity of a glass, and Slack's formula a rough one for the crystal, with no scattering calculated and the anharmonicity guessed from Poisson's ratio. In our test on 51 measured crystals, with r²SCAN's elastic constants, Slack's was typically off by a factor of 2.6, either way. The ground state's own program gives the stresses. Our own scripts fit the elastic constants to them, and apply the published formulas."}, "structure": {"cell": {"a": 3.087, "c": 17.809}, "sites": [["Ti", "2a", 0, 0, 0], ["Ti", "4f", "1/3", "2/3", 0.1346], ["Si", "2b", 0, 0, 0.25], ["C", "4f", "1/3", "2/3", 0.5723]], "relaxed_in": "revPBE", "starting_structure": "a measured one from the Crystallography Open Database"}, "values": {"longitudinal_sound_speed_of_a_polycrystal_in_km/s": 9.0, "shear_sound_speed_of_a_polycrystal_in_km/s": 5.53, "Debye_mean_of_the_sound_speeds_in_km/s": 6.1, "highest_sound_speed_in_any_direction_in_km/s": 9.09, "lowest_sound_speed_in_any_direction_in_km/s": 5.32, "acoustic_impedance_of_a_polycrystal_in_MRayl": 39.8, "Debye_temperature_from_the_elastic_constants_in_K": 788, "least_lattice_thermal_conductivity_at_300_K_by_Cahill's_model_in_W/(m_K)": 1.48, "lattice_thermal_conductivity_at_300_K_by_Slack's_formula_in_W/(m_K)": null}, "notes_on_the_results": {"notes": ["Sound, from the elastic constants by the DFT code's revPBE: in a polycrystal 9.00 km/s lengthwise and 5.53 in shear, from a bulk modulus of 178 GPa, a shear modulus of 135 GPa and a density of 4.42 g/cm³. Its acoustic impedance is 39.8 MRayl.", "The three waves' speeds in km/s are 8.93, 5.71 and 5.49 along a; 8.77, 5.71 and 5.71 along c. Over all directions they range from 5.32 to 9.09.", "Debye temperature: 788 K, from a mean speed of 6.10 km/s, which is over the single crystal's directions and weights the slowest waves most.", "Cahill's model gives 1.48 W/(m K) at 300 K for the conductivity that its lattice would have as a glass, which is roughly the least that it could have.", "In revPBE it is a metal, whose electrons carry and scatter heat, so Slack's estimate is left out."]}, "run_times": {"this_calculation": ["revPBE relaxation in a fixed cell for the elastic constants, 4 runs (12 atoms, 1,936 k-points): from 11 s (4 steps) to 46 s (6 steps) on 16 vCPUs (AMD EPYC), summing to 1.9 min."]}}